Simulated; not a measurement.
{"material": "amorphous SiO₂/largely crystalline HfO₂ with an oxide layer of 75% Ti and 25% Y", "family": "dipole layers between amorphous silica and largely crystalline hafnia", "design": {"dopant": "Ti", "codopant": "Y", "share": 25}, "added_cations_1e14_per_cm2": {"Ti": 5.44, "Y": 1.81}, "method": "Learned potentials made this structure. NEP89 quenched the two films, and PET-MAD relaxed them, and then, with every mass set to 25 u, melted the middle of the stack at 5000 K, held it at 3200 K for 4.5 ps, cooled it to 1400 K in 9 ps and then to 100 K, and relaxed it. r²SCAN at 500 eV (PAW, Γ point, dipole correction) then relaxed it for up to 12 steps, towards 0.12 eV/Å. Atoms tagged 0 stayed where the potentials put them, and those tagged 2 moved as one body. The undoped stacks' and crystalline oxides' values were calculated beforehand in the DFT code, with the same PAW files. A threshold shift is the vacuum step of a blank, which is the same stack with a layer of HfO₂, less this stack's.", "check_against_measurements": "This method missed its check: for six elements, differences between mean shifts were 0.32 V off, where 0.25 was allowed and predicting no change gives 0.44. That supports a large change's direction, and not its size. The other quantities are unchecked. Measured with Ti alone, in other stacks: about +0.25 V for 1 nm of its oxide (Maeng et al., Applied Physics Letters 96, 082905, 2010). Measured with Y alone, in other stacks: −0.14 V for 0.1 nm of its oxide, and −0.22 V for 0.7 nm (Zheng et al., IEEE Transactions on Electron Devices, 2022).", "limits": "There is no silicon channel, gate metal or fixed charge, and the layer was put at the interface by hand. The potentials have no explicit long-range electrostatics. PET-MAD's energies favour large dipoles more than r²SCAN's do, so it probably exaggerates differences between layers. The slab's free faces can set its gap. The melt's height is fixed by an assumed volume for each oxide, which the added thickness mostly repeats.", "note": "This is one small glass. Its step scatters from glass to glass by 0.6 to 1.2 V, depending on the layer, so only the mean of many is a prediction. A state's shares are as the DFT code divides it among the atoms, and another division would give other shares.", "zero_of_the_shifts": "The blank only adds HfO₂ to HfO₂, which should shift nothing, yet its vacuum step lies 0.26 ± 0.05 V from that of the stack with no layer, for an unknown cause. So the zero of these shifts is unsure by about that much, and those from the blank were mostly more negative than the measured ones. This layer's mean shift is negative from the blank and positive from the stack with no layer, so the calculation doesn't show which way it moves a threshold.", "threshold_shift_of_all_cells_V": {"mean": -0.105, "standard_error": 0.063, "cells": 127, "mean_from_the_stack_with_no_layer": 0.158}, "r2SCAN": {"vacuum_step_hafnia_less_silica_eV": -1.567, "slab_gap_eV": 3.299, "highest_filled_state_shares": {"O": 0.95, "Si": 0.0, "Hf": 0.04, "Y": 0.0, "Ti": 0.01}, "lowest_empty_state_shares": {"O": 0.17, "Si": 0.0, "Hf": 0.03, "Y": 0.0, "Ti": 0.8}, "threshold_shift_V": 0.617, "largest_force_left_eV_per_angstrom": 0.196, "dopants": {"Ti": {"effective_coordination_number": 4.71, "oxygen_bond_angstrom": 1.898, "share_of_its_oxygens_on_Si": 0.2, "share_of_its_oxygens_on_Hf": 0.5}, "Y": {"effective_coordination_number": 4.01, "oxygen_bond_angstrom": 2.209, "share_of_its_oxygens_on_Si": 0.33, "share_of_its_oxygens_on_Hf": 0.5}}, "Si_O_Si_bridges": 44, "oxygens_on_one_Si": 8, "O_O_bonds": 0}, "structure_from_the_learned_potentials": {"cell_angstrom": [10.5, 10.5, 29.0], "elements": "O O O O Si O O Si O O O Si O O Si O O Si O O O O O O O O O O Si O Si O Si O O Si O Si O O O O Si O Si O O Si O O Si Si Si O O Si O O O O O Si Si O Si Si O Si Si Si O O O O O O O O O O Hf Hf Hf Hf Hf O Hf O O Hf Hf O O O O O O O O Hf O O O Hf Hf O Hf O O Hf Hf O Hf O O Hf O O O O O O Hf O O Hf Hf Hf O O Hf Hf Hf O Hf O O O O O O O O O O Y O Ti Y O O O O Ti O O O O Ti O O Ti O Ti O O Ti", "tags": "01000010101100001000110010110110011101110110101010101000111111100011011021212121222121112212122222112212122111122221211112211211211122221111122111111111111111111111111", "positions_angstrom": [[1.927, 1.31, 7.666], [8.71, 8.481, 13.196], [3.949, 4.829, 5.894], [0.362, 1.265, 5.545], [1.901, 1.433, 6.033], [4.692, 8.739, 5.41], [6.521, 4.336, 16.302], [2.369, 4.428, 6.024], [0.76, 8.81, 11.762], [0.579, 6.617, 7.468], [0.219, 6.479, 12.018], [3.109, 9.263, 14.831], [9.398, 4.539, 7.245], [5.057, 4.369, 8.095], [8.849, 8.543, 6.09], [2.846, 0.21, 5.518], [3.109, 9.545, 11.142], [0.757, 1.27, 8.782], [10.086, 7.746, 5.369], [2.122, 8.178, 5.889], [6.258, 8.792, 12.337], [9.091, 4.221, 11.081], [7.41, 8.107, 5.457], [7.438, 3.297, 8.471], [5.404, 2.508, 9.965], [5.612, 6.641, 6.704], [4.755, 8.021, 9.691], [2.323, 7.164, 10.35], [5.364, 5.053, 6.664], [2.491, 2.422, 13.798], [4.762, 1.23, 10.678], [6.166, 9.104, 7.528], [8.04, 3.655, 6.994], [3.298, 1.822, 11.169], [0.42, 5.087, 9.596], [8.871, 7.762, 9.222], [9.86, 1.13, 7.977], [1.573, 10.123, 11.226], [4.817, 5.746, 15.203], [0.387, 2.553, 9.682], [2.357, 2.89, 5.471], [8.086, 8.609, 10.399], [7.965, 5.379, 10.734], [6.804, 4.389, 6.183], [2.116, 2.224, 12.27], [1.598, 4.3, 7.48], [5.571, 0.799, 12.027], [5.981, 8.136, 6.221], [4.16, 10.039, 13.822], [1.528, 5.65, 5.27], [5.676, 10.13, 13.143], [9.491, 1.085, 6.39], [6.067, 3.734, 9.228], [8.904, 10.156, 5.938], [3.611, 9.394, 7.716], [0.962, 7.053, 5.951], [1.68, 8.801, 14.233], [10.42, 7.823, 9.598], [8.373, 6.219, 9.376], [1.09, 0.011, 9.732], [6.522, 4.742, 10.407], [7.702, 8.126, 11.94], [3.625, 8.0, 10.87], [8.875, 8.168, 7.664], [4.966, 9.235, 8.607], [0.256, 5.11, 7.983], [7.682, 6.494, 11.88], [0.13, 3.844, 10.626], [3.306, 9.262, 6.117], [0.805, 7.41, 10.842], [5.01, 0.088, 9.523], [8.444, 2.309, 6.17], [2.645, 6.561, 23.668], [2.634, 2.719, 19.843], [2.641, 1.312, 23.671], [7.907, 5.59, 18.087], [6.142, 9.001, 23.727], [5.251, 2.5, 14.834], [4.39, 1.351, 21.717], [9.26, 9.415, 16.247], [9.643, 5.19, 22.197], [4.393, 2.604, 23.301], [0.894, 7.853, 23.299], [9.54, 4.133, 18.416], [7.892, 7.854, 23.298], [9.572, 2.705, 19.927], [0.924, 6.939, 19.464], [9.676, 0.195, 20.007], [7.892, 1.354, 21.716], [0.893, 2.603, 23.3], [0.839, 1.645, 19.647], [2.643, 9.002, 23.73], [0.98, 5.627, 17.925], [0.894, 4.075, 21.911], [0.889, 1.352, 21.715], [2.643, 3.752, 23.728], [9.642, 6.558, 23.669], [7.89, 6.603, 21.714], [4.778, 5.863, 17.848], [7.858, 8.809, 15.091], [6.141, 6.56, 23.669], [9.643, 3.749, 23.722], [2.657, 0.202, 20.005], [2.645, 10.44, 22.202], [9.817, 9.62, 18.126], [6.142, 1.311, 23.671], [6.143, 5.19, 22.198], [6.143, 2.731, 19.875], [9.686, 5.491, 20.027], [7.884, 6.79, 19.661], [4.42, 1.66, 19.644], [7.892, 9.326, 21.911], [6.143, 10.44, 22.201], [9.643, 8.998, 23.722], [6.143, 3.752, 23.726], [7.849, 1.512, 19.62], [4.391, 6.601, 21.712], [7.879, 2.957, 18.137], [6.283, 8.054, 19.451], [9.97, 6.738, 14.884], [6.11, 5.485, 20.05], [4.392, 4.074, 21.912], [4.392, 7.852, 23.299], [6.071, 0.202, 20.096], [3.931, 7.892, 15.219], [7.893, 2.604, 23.299], [2.646, 9.585, 18.261], [6.179, 4.179, 18.341], [4.393, 9.324, 21.912], [2.744, 5.517, 19.909], [2.575, 4.122, 18.341], [4.397, 6.939, 19.563], [9.644, 10.44, 22.199], [0.897, 9.326, 21.912], [2.643, 5.189, 22.199], [7.892, 4.076, 21.91], [4.406, 3.128, 18.071], [4.435, 4.669, 13.089], [6.312, 8.877, 16.655], [7.105, 6.938, 15.572], [1.189, 3.537, 11.826], [9.643, 1.308, 23.672], [0.892, 6.601, 21.714], [7.461, 4.56, 14.042], [2.874, 10.208, 16.135], [3.398, 1.949, 15.616], [9.47, 7.98, 19.342], [5.672, 4.14, 14.442], [0.915, 5.142, 15.69], [0.802, 3.112, 18.189], [9.491, 4.332, 16.286], [1.226, 0.839, 12.207], [1.0, 8.376, 17.963], [0.458, 7.493, 13.612], [4.522, 0.339, 18.095], [0.922, 0.401, 18.043], [6.753, 10.285, 14.331], [1.918, 6.177, 14.018], [7.967, 5.213, 15.615], [2.658, 8.036, 19.782], [4.042, 7.332, 12.273], [3.749, 6.2, 13.678], [4.293, 8.293, 17.921], [6.01, 9.634, 18.336], [2.546, 3.875, 16.328], [7.753, 10.444, 18.249], [5.223, 7.197, 16.41]]}, "structure_after_r2SCAN": {"cell_angstrom": [10.5, 10.5, 29.0], "elements": "O O O O Si O O Si O O O Si O O Si O O Si O O O O O O O O O O Si O Si O Si O O Si O Si O O O O Si O Si O O Si O O Si Si Si O O Si O O O O O Si Si O Si Si O Si Si Si O O O O O O O O O O Hf Hf Hf Hf Hf O Hf O O Hf Hf O O O O O O O O Hf O O O Hf Hf O Hf O O Hf Hf O Hf O O Hf O O O O O O Hf O O Hf Hf Hf O O Hf Hf Hf O Hf O O O O O O O O O O Y O Ti Y O O O O Ti O O O O Ti O O Ti O Ti O O Ti", "tags": "01000010101100001000110010110110011101110110101010101000111111100011011021212121222121112212122222112212122111122221211112211211211122221111122111111111111111111111111", "positions_angstrom": [[1.927, 1.31, 7.666], [8.761, 8.516, 12.986], [3.949, 4.829, 5.894], [0.362, 1.265, 5.545], [1.901, 1.433, 6.033], [4.692, 8.739, 5.41], [7.106, 4.318, 16.026], [2.369, 4.428, 6.024], [0.852, 8.723, 11.732], [0.579, 6.617, 7.468], [0.537, 6.315, 11.993], [3.488, 9.177, 14.677], [9.398, 4.539, 7.245], [5.057, 4.369, 8.095], [8.849, 8.543, 6.09], [2.846, 0.21, 5.518], [3.168, 9.509, 11.095], [0.757, 1.27, 8.782], [10.086, 7.746, 5.369], [2.122, 8.178, 5.889], [6.274, 8.82, 12.236], [9.1, 4.212, 11.066], [7.41, 8.107, 5.457], [7.438, 3.297, 8.471], [5.33, 2.512, 9.861], [5.612, 6.641, 6.704], [4.815, 7.984, 9.63], [2.366, 7.181, 10.192], [5.364, 5.053, 6.664], [2.522, 2.423, 13.813], [4.808, 1.237, 10.64], [6.166, 9.104, 7.528], [8.04, 3.655, 6.994], [3.344, 1.799, 11.197], [0.449, 5.046, 9.598], [8.842, 7.708, 9.19], [9.86, 1.13, 7.977], [1.62, 10.047, 11.193], [5.343, 5.716, 15.012], [0.43, 2.524, 9.736], [2.357, 2.89, 5.471], [8.016, 8.601, 10.276], [7.957, 5.355, 10.696], [6.804, 4.389, 6.183], [2.15, 2.131, 12.265], [1.598, 4.3, 7.48], [5.738, 0.884, 11.918], [5.981, 8.136, 6.221], [4.371, 10.187, 13.715], [1.528, 5.65, 5.27], [5.889, 10.213, 13.026], [9.491, 1.085, 6.39], [6.063, 3.733, 9.208], [8.904, 10.156, 5.938], [3.611, 9.394, 7.716], [0.962, 7.053, 5.951], [2.087, 8.6, 14.14], [10.362, 7.707, 9.665], [8.342, 6.16, 9.314], [1.094, 0.004, 9.733], [6.522, 4.688, 10.421], [7.703, 8.137, 11.825], [3.667, 7.964, 10.779], [8.875, 8.168, 7.664], [4.966, 9.235, 8.607], [0.256, 5.11, 7.983], [7.675, 6.504, 11.803], [0.136, 3.827, 10.646], [3.306, 9.262, 6.117], [0.881, 7.344, 10.806], [5.014, 0.077, 9.517], [8.444, 2.309, 6.17], [3.19, 6.584, 23.381], [3.138, 2.749, 19.527], [3.186, 1.335, 23.384], [8.503, 5.603, 17.752], [6.688, 9.024, 23.439], [5.703, 2.501, 14.564], [4.935, 1.374, 21.429], [9.761, 9.371, 15.946], [10.188, 5.213, 21.909], [4.938, 2.627, 23.014], [1.439, 7.876, 23.011], [10.136, 4.156, 18.102], [8.437, 7.877, 23.011], [10.14, 2.738, 19.637], [1.418, 6.927, 19.207], [10.199, 0.207, 19.719], [8.437, 1.377, 21.429], [1.438, 2.626, 23.012], [1.365, 1.632, 19.349], [3.188, 9.024, 23.443], [1.43, 5.528, 17.803], [1.439, 4.098, 21.623], [1.434, 1.375, 21.427], [3.188, 3.776, 23.441], [10.186, 6.581, 23.381], [8.435, 6.626, 21.426], [5.436, 5.917, 17.567], [8.208, 8.923, 14.891], [6.686, 6.583, 23.381], [10.188, 3.772, 23.434], [3.2, 0.23, 19.74], [3.19, 10.463, 21.914], [10.332, 9.597, 17.822], [6.688, 1.334, 23.384], [6.688, 5.213, 21.91], [6.681, 2.743, 19.594], [10.176, 5.51, 19.776], [8.422, 6.77, 19.367], [4.94, 1.708, 19.348], [8.437, 9.35, 21.623], [6.688, 10.463, 21.914], [10.188, 9.021, 23.435], [6.688, 3.775, 23.438], [8.407, 1.545, 19.33], [4.936, 6.624, 21.424], [8.431, 2.972, 17.872], [6.834, 8.072, 19.166], [10.33, 6.406, 14.686], [6.678, 5.491, 19.764], [4.938, 4.097, 21.624], [4.937, 7.875, 23.011], [6.588, 0.223, 19.805], [4.464, 7.89, 14.927], [8.438, 2.627, 23.012], [3.146, 9.542, 18.052], [6.74, 4.178, 18.054], [4.938, 9.348, 21.625], [3.356, 5.507, 19.6], [3.028, 4.124, 18.016], [4.926, 6.939, 19.297], [10.189, 10.462, 21.912], [1.442, 9.349, 21.625], [3.188, 5.212, 21.911], [8.437, 4.099, 21.622], [4.941, 3.173, 17.783], [4.919, 4.631, 12.919], [6.759, 8.934, 16.405], [7.591, 6.977, 15.352], [1.144, 3.448, 11.921], [10.188, 1.33, 23.384], [1.437, 6.624, 21.427], [8.014, 4.574, 13.798], [3.279, 10.103, 15.983], [3.999, 1.785, 15.472], [9.977, 7.992, 19.058], [6.236, 4.145, 14.265], [1.382, 4.158, 14.814], [1.322, 3.012, 17.812], [10.018, 4.164, 15.982], [1.31, 0.738, 12.236], [1.515, 8.34, 17.71], [0.982, 7.162, 13.616], [5.036, 0.39, 17.788], [1.432, 0.358, 17.777], [7.016, 10.39, 14.151], [2.378, 5.878, 13.942], [8.596, 5.25, 15.351], [3.174, 8.025, 19.551], [4.122, 7.246, 12.13], [4.203, 6.11, 13.554], [4.796, 8.295, 17.681], [6.531, 9.672, 18.112], [3.069, 3.745, 16.02], [8.276, 10.469, 17.964], [5.762, 7.21, 16.175]]}, "run_times": ["melt and quench of 2 cells with the learned potential PET-MAD, 64 runs (167 atoms): 3,027 to 7,310 s each on 4 vCPUs (AMD EPYC, Intel Xeon).", "r²SCAN relaxation, 128 runs (167 atoms): 113 to 884 s each on 16 vCPUs (AMD EPYC, Intel Xeon).", "HSE06 single point, 4 runs (167 atoms): 478 to 940 s each on 16 vCPUs (AMD EPYC, Intel Xeon)."]}